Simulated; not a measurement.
{"formula": "Ca2Bi4Sb", "space_group": "I4/mmm", "property": "Bader charges", "method": {"name": "r²SCAN+rVV10, with Bader's analysis of the density", "program": "our DFT code", "known_error": "In our tests on over 100 crystals, our DFT code's and VASP's mean charges of an element differed by 0.01 e in the median, and by about 0.3 e at most, in perchlorates, where our DFT code's match a calculation with all the electrons."}, "notes": ["A Bader charge is not an oxidation state: in a salt it's usually smaller, and in an alloy it also counts how the atoms share the space.", "Our own script averages the atoms' charges, and gives any maximum of the density on a bond between two like atoms of a non-metal or metalloid to those atoms.", "Electrons between the atoms, as in an electride, count as an atom's unless the density has a maximum there.", "The values leave out spin–orbit coupling."], "values": {"mean_charges_e": {"Ca": 1.38, "Bi": -0.54, "Sb": -0.6}, "mean_basin_volumes_Å3": {"Ca": 15.6, "Bi": 39.6, "Sb": 32.7}}, "structure": {"cell": {"a": 6.769, "c": 9.701}, "sites": [["Ca", "4c", 0, 0.5, 0], ["Bi", "8f", 0.25, 0.25, 0.25], ["Sb", "2a", 0, 0, 0]], "relaxed_in": "r²SCAN+rVV10", "starting_structure": "a calculated one from the Alexandria database"}, "ground_state": {"method": "r²SCAN+rVV10", "program": "our DFT code", "energy_above_hull_meV_per_atom": 129, "magnetic_order": "none"}, "notes_on_the_results": {"notes": ["The remaining notes are on the crystal's structure and ground state.", "The crystal's relaxation began in space group Fmmm with 7 atoms in the primitive cell, and ended within 0.03 Å of the higher symmetry of space group I4/mmm."]}, "run_times": {"this_property": ["Our DFT code, r²SCAN+rVV10 single point with Bader charges (7 atoms, 432 k-points): 47 s on 4 vCPUs (Intel Xeon)."]}}